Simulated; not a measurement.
{"series": "GaN with n Mg on cation sites and n Hf on cation sites, in a cell of 48 formula units, as a film at 0% strain", "what_changes": "the number n", "about": "These values are gathered from the members' own records, and the series may have further members that aren't given here. A pair of members is compared in the methods that have both. The methods disagree on it if two put it in opposite orders, each by more than any stated margin, and it's otherwise too close to tell if one is within that margin. Signs are counted likewise. A percentage is null where the mean size is within the margin. Agreement between methods doesn't show that they're right.", "quantities": [{"quantity": "the wurtzite phase's gap, in eV", "methods_and_checks": ["DFT, from structures that the learned potential PET-MAD proposed. Each semilocal functional has its own relaxations, and any other method is a single point on those of r²SCAN+rVV10. A film is a bulk cell, strained from its own composition's stress-free wurtzite phase. The gap counts a defect's level. The nearest checks against measurements follow. The HSE06 gap, against AlScN, AlBN, AlYN and ZnMgO films: 12% off on 13 values (mark 10%); the changes are 39% off; 7 of 8 go the right way. This missed our marks."], "members": [{"member": "n = 0 (Ga48N48)", "r²SCAN+rVV10": 2.37, "r²SCAN": 2.36, "PBEsol": 1.89, "LDA": 2.13, "HSE06": 3.26, "G₀W₀@r²SCAN": 3.6}, {"member": "n = 4 (Ga40Mg4Hf4N48)", "r²SCAN+rVV10": 2.27, "r²SCAN": 2.27, "PBEsol": 1.8, "LDA": 2.01, "HSE06": 3.11}, {"member": "n = 8 (Ga32Mg8Hf8N48)", "r²SCAN+rVV10": 2.1, "r²SCAN": 2.1, "PBEsol": 1.63, "LDA": 1.81, "HSE06": 2.9}], "agreement": {"margin": 0.03, "all methods": {"on_each_member's_sign": {"agree": 3, "disagree": 0}, "on_each_pair's_order": {"agree": 3, "disagree": 0}}, "r²SCAN against r²SCAN+rVV10": {"on_each_member's_sign": {"agree": 3, "disagree": 0}, "on_each_pair's_order": {"agree": 3, "disagree": 0}, "mean_difference": -0.00333, "mean_absolute_difference_as_percent_of_the_mean_size": 0.1, "mean_absolute_difference_in_changes_between_members_as_percent_of_their_mean_size": 3.7}, "PBEsol against r²SCAN+rVV10": {"on_each_member's_sign": {"agree": 3, "disagree": 0}, "on_each_pair's_order": {"agree": 3, "disagree": 0}, "mean_difference": -0.473, "mean_absolute_difference_as_percent_of_the_mean_size": 21.1, "mean_absolute_difference_in_changes_between_members_as_percent_of_their_mean_size": 3.7}, "LDA against r²SCAN+rVV10": {"on_each_member's_sign": {"agree": 3, "disagree": 0}, "on_each_pair's_order": {"agree": 3, "disagree": 0}, "mean_difference": -0.263, "mean_absolute_difference_as_percent_of_the_mean_size": 11.7, "mean_absolute_difference_in_changes_between_members_as_percent_of_their_mean_size": 18.5}, "HSE06 against r²SCAN+rVV10": {"on_each_member's_sign": {"agree": 3, "disagree": 0}, "on_each_pair's_order": {"agree": 3, "disagree": 0}, "mean_difference": 0.843, "mean_absolute_difference_as_percent_of_the_mean_size": 37.5, "mean_absolute_difference_in_changes_between_members_as_percent_of_their_mean_size": 33.3}}}, {"quantity": "the barrier to uniform reversal by the layered hexagonal structure, in meV per formula unit", "methods_and_checks": ["DFT, from structures that the learned potential PET-MAD proposed. Each semilocal functional has its own relaxations, and any other method is a single point on those of r²SCAN+rVV10. A film is a bulk cell, strained from its own composition's stress-free wurtzite phase. A barrier is its top over the starting state, so it leaves out the larger climb from any lower structure on the way. Barriers have no measured values. The nearest checks against measurements follow, for r²SCAN+rVV10. The steepest slope of a uniform reversal's energy against its polarisation, in stress-free cells, against alloy films' coercive fields: 4.0 times as large on 9 values (mark 50%). This missed our marks. In clamped AlScN it's 6 times. Films switch by nuclei and moving walls. That slope's relative changes, against those of coercive fields: the changes are 39% off; 12 of 14 go the right way. This met our marks."], "members": [{"member": "n = 0 (Ga48N48)", "r²SCAN+rVV10": 586.3, "r²SCAN": 577.3, "PBEsol": 559.0, "LDA": 587.4, "HSE06": 584.1, "RPA@r²SCAN": 597.7}, {"member": "n = 4 (Ga40Mg4Hf4N48)", "r²SCAN+rVV10": 439.3, "r²SCAN": 436.0, "PBEsol": 417.7, "LDA": 437.2, "HSE06": 443.1}, {"member": "n = 8 (Ga32Mg8Hf8N48)", "r²SCAN+rVV10": 344.3, "r²SCAN": 346.3, "PBEsol": 325.7, "LDA": 338.5, "HSE06": 352.9}], "agreement": {"margin": 2.0, "all methods": {"on_each_member's_sign": {"agree": 3, "disagree": 0}, "on_each_pair's_order": {"agree": 3, "disagree": 0}}, "r²SCAN against r²SCAN+rVV10": {"on_each_member's_sign": {"agree": 3, "disagree": 0}, "on_each_pair's_order": {"agree": 3, "disagree": 0}, "mean_difference": -3.43, "mean_absolute_difference_as_percent_of_the_mean_size": 1.0, "mean_absolute_difference_in_changes_between_members_as_percent_of_their_mean_size": 4.5}, "PBEsol against r²SCAN+rVV10": {"on_each_member's_sign": {"agree": 3, "disagree": 0}, "on_each_pair's_order": {"agree": 3, "disagree": 0}, "mean_difference": -22.5, "mean_absolute_difference_as_percent_of_the_mean_size": 4.9, "mean_absolute_difference_in_changes_between_members_as_percent_of_their_mean_size": 3.6}, "LDA against r²SCAN+rVV10": {"on_each_member's_sign": {"agree": 3, "disagree": 0}, "on_each_pair's_order": {"agree": 3, "disagree": 0}, "mean_difference": -2.27, "mean_absolute_difference_as_percent_of_the_mean_size": 0.7, "mean_absolute_difference_in_changes_between_members_as_percent_of_their_mean_size": 2.9}, "HSE06 against r²SCAN+rVV10": {"on_each_member's_sign": {"agree": 3, "disagree": 0}, "on_each_pair's_order": {"agree": 3, "disagree": 0}, "mean_difference": 3.4, "mean_absolute_difference_as_percent_of_the_mean_size": 1.1, "mean_absolute_difference_in_changes_between_members_as_percent_of_their_mean_size": 4.5}}}, {"quantity": "the barrier on the lowest free path found, in meV per formula unit", "methods_and_checks": ["DFT, from structures that the learned potential PET-MAD proposed. Each semilocal functional has its own relaxations, and any other method is a single point on those of r²SCAN+rVV10. A film is a bulk cell, strained from its own composition's stress-free wurtzite phase. A barrier is its top over the starting state, so it leaves out the larger climb from any lower structure on the way. On a free path the rows of atoms needn't reverse in step, so its barrier depends on the cell's size. The main method is r²SCAN+rVV10. The other methods have only the saddle that is highest in the main one. Barriers have no measured values. The nearest checks against measurements follow, for r²SCAN+rVV10. The steepest slope of a uniform reversal's energy against its polarisation, in stress-free cells, against alloy films' coercive fields: 4.0 times as large on 9 values (mark 50%). This missed our marks. In clamped AlScN it's 6 times. Films switch by nuclei and moving walls. That slope's relative changes, against those of coercive fields: the changes are 39% off; 12 of 14 go the right way. This met our marks."], "members": [{"member": "n = 0 (Ga48N48)", "r²SCAN+rVV10": 128.0, "r²SCAN": 121.4, "PBEsol": 120.1, "LDA": 128.4, "HSE06": 119.5}, {"member": "n = 4 (Ga40Mg4Hf4N48)", "r²SCAN+rVV10": 103.7, "r²SCAN": 97.8, "PBEsol": 97.0, "LDA": 103.7, "HSE06": 95.3}, {"member": "n = 8 (Ga32Mg8Hf8N48)", "r²SCAN+rVV10": 89.6, "r²SCAN": 84.6, "PBEsol": 83.3, "LDA": 89.1, "HSE06": 82.3}], "agreement": {"margin": 2.0, "all methods": {"on_each_member's_sign": {"agree": 3, "disagree": 0}, "on_each_pair's_order": {"agree": 3, "disagree": 0}}, "r²SCAN against r²SCAN+rVV10": {"on_each_member's_sign": {"agree": 3, "disagree": 0}, "on_each_pair's_order": {"agree": 3, "disagree": 0}, "mean_difference": -5.83, "mean_absolute_difference_as_percent_of_the_mean_size": 5.4, "mean_absolute_difference_in_changes_between_members_as_percent_of_their_mean_size": 4.2}, "PBEsol against r²SCAN+rVV10": {"on_each_member's_sign": {"agree": 3, "disagree": 0}, "on_each_pair's_order": {"agree": 3, "disagree": 0}, "mean_difference": -6.97, "mean_absolute_difference_as_percent_of_the_mean_size": 6.5, "mean_absolute_difference_in_changes_between_members_as_percent_of_their_mean_size": 4.2}, "LDA against r²SCAN+rVV10": {"on_each_member's_sign": {"agree": 3, "disagree": 0}, "on_each_pair's_order": {"agree": 3, "disagree": 0}, "mean_difference": -0.0333, "mean_absolute_difference_as_percent_of_the_mean_size": 0.3, "mean_absolute_difference_in_changes_between_members_as_percent_of_their_mean_size": 2.3}, "HSE06 against r²SCAN+rVV10": {"on_each_member's_sign": {"agree": 3, "disagree": 0}, "on_each_pair's_order": {"agree": 3, "disagree": 0}, "mean_difference": -8.07, "mean_absolute_difference_as_percent_of_the_mean_size": 7.5, "mean_absolute_difference_in_changes_between_members_as_percent_of_their_mean_size": 3.1}}}, {"quantity": "the polarisation that reverses by the layered hexagonal structure, in μC/cm²", "methods_and_checks": ["DFT, from structures that the learned potential PET-MAD proposed. Each semilocal functional has its own relaxations, and any other method is a single point on those of r²SCAN+rVV10. A film is a bulk cell, strained from its own composition's stress-free wurtzite phase. The nearest checks against measurements follow, for r²SCAN+rVV10. The polarisation, against the remanent one of AlScN, AlBN, AlYN, AlGdN, GaScN and ZnMgO films: 7% off on 15 values (mark 10%); the changes are 37% off; 6 of 6 go the right way. This met our marks."], "members": [{"member": "n = 0 (Ga48N48)", "r²SCAN+rVV10": 134.2, "r²SCAN": 133.6, "PBEsol": 133.6, "LDA": 136.6}, {"member": "n = 4 (Ga40Mg4Hf4N48)", "r²SCAN+rVV10": 126.7, "r²SCAN": 126.2, "PBEsol": 126.4, "LDA": 128.9}, {"member": "n = 8 (Ga32Mg8Hf8N48)", "r²SCAN+rVV10": 120.6, "r²SCAN": 120.5, "PBEsol": 120.5, "LDA": 122.7}], "agreement": {"margin": 0.3, "all methods": {"on_each_member's_sign": {"agree": 3, "disagree": 0}, "on_each_pair's_order": {"agree": 3, "disagree": 0}}, "r²SCAN against r²SCAN+rVV10": {"on_each_member's_sign": {"agree": 3, "disagree": 0}, "on_each_pair's_order": {"agree": 3, "disagree": 0}, "mean_difference": -0.4, "mean_absolute_difference_as_percent_of_the_mean_size": 0.3, "mean_absolute_difference_in_changes_between_members_as_percent_of_their_mean_size": 3.7}, "PBEsol against r²SCAN+rVV10": {"on_each_member's_sign": {"agree": 3, "disagree": 0}, "on_each_pair's_order": {"agree": 3, "disagree": 0}, "mean_difference": -0.333, "mean_absolute_difference_as_percent_of_the_mean_size": 0.3, "mean_absolute_difference_in_changes_between_members_as_percent_of_their_mean_size": 3.7}, "LDA against r²SCAN+rVV10": {"on_each_member's_sign": {"agree": 3, "disagree": 0}, "on_each_pair's_order": {"agree": 3, "disagree": 0}, "mean_difference": 2.23, "mean_absolute_difference_as_percent_of_the_mean_size": 1.8, "mean_absolute_difference_in_changes_between_members_as_percent_of_their_mean_size": 2.2}}}]}